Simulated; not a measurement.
{"title": "The residual resistivity of Ni2Si (δ phase) with a long-range order of 0.74", "composition, at.%": {"Si": 33.3, "Ni": 66.7}, "the perfect crystal": "Ni2Si (δ phase), Pnma (62)", "series": ["The residual resistivity of Ni2Si (δ phase) as it loses its order", "The residual resistivity of silicides with a long-range order of about 0.75"], "method": "The Kubo–Greenwood formula, summed by our own script on the levels and velocities of plane-wave PAW DFT in VASP 6.6.1, in r²SCAN, PBEsol and LDA, all on structures that PBEsol relaxed at 400 eV on 2×2×2 k-points. Each method has one self-consistent run on each cell, on 8 other inequivalent k-points, at 400 eV, with a Gaussian smearing of 0.1 eV and the PBE PAW datasets Si and Ni. These cells have no spin, since PBEsol, begun with parallel moments, had kept none over 0.15 μB by the end of its relaxation, though its iterations can lose weak ones. A periodic cell conducts perfectly by itself, so each one's conductivity, as a mean over directions, was summed with an added scattering rate η of 0.1 to 0.5 eV (a Lorentzian's half width), and fitted to 1/(ρ + aη) + cη. The result is the cells' mean ρ, and the extrapolation is our own. The atoms are at rest, so it leaves out phonons, as well as grain boundaries, surfaces, spin–orbit coupling and localisation beyond the cell.", "structures found by": "Three supercells of different shapes each had 64 Si and 128 Ni sites. In each, 11 random atoms of each element swapped places. The long-range order is 1 less the shares of each element's sites that hold the other, so that 0 is random. Each cell was shaken and relaxed on the learned potential PET-MAD, and PBEsol then relaxed its atoms and its cell. The disorder is frozen in, and wasn't annealed. We didn't calculate whether the crystal would hold so much, or would hold it in this form, so a real film may instead have other defects, clusters or a second phase.", "our tests": "We compared about 680 of our results with about 3 defects for each 100 sites, in PBEsol, with the dilute limit by another method and program, which they needn't match exactly. In hosts with ample carriers, about 530 defects with no spin gave a median of 0.99 times that limit, with four fifths between 0.78 and 1.22 times, and all between 0.3 and 2.5. Another 70 weak scatterers, whose limit is under 5 µΩ·cm, gave 0.8 to 2.3 times, and 34 that were run with spin 0.2 to 1.9. In semimetals and other hosts with few carriers, 46 gave 0.1 to 3.3 times. That leaves out the cases that we call unresolved and ten whose guests lay in another place, and no larger amount was compared. The functionals share these errors, so their spread is no bound on them.", "lab check": "This method narrowly passed its lab check on crystals. r²SCAN (or PBEsol, for three with moments) was off by a factor of 1.32 on average, where our limit for passing is 1.35, against the measured residual resistivities of 21 crystals with 2 to 26% of vacancies or solutes. It gave 0.6 to 1.3 times the measured value, but 3.5 times for one nitride whose perfect crystal is unstable. It put in the right order all ten pairs that differ only in amount, and whose measured values differ by over 20%. None had interstitials or exchanged atoms, and none was of NiAl, TiN, Ru, Mo, Rh or Ir.", "doubts": ["Some of these results are doubtful; see the notes after them."], "results": {"r²SCAN": {"the residual resistivity, in µΩ·cm": 81.8, "the same from each cell alone, µΩ·cm": [83.2, 84.0, 78.2], "the same from η of 0.2 to 0.6 eV, µΩ·cm": 83.4, "the same for the perfect crystal, which should give zero, µΩ·cm": 4.4, "states at the Fermi level, per eV and atom": 0.53, "the perfect crystal's states there": 0.46, "energy over the perfect crystal, eV per atom": 0.156}, "PBEsol": {"the residual resistivity, in µΩ·cm": 81.7, "the same from each cell alone, µΩ·cm": [82.8, 83.9, 78.3], "the same from η of 0.2 to 0.6 eV, µΩ·cm": 83.4, "the same for the perfect crystal, which should give zero, µΩ·cm": 4.8, "states at the Fermi level, per eV and atom": 0.55, "the perfect crystal's states there": 0.49, "energy over the perfect crystal, eV per atom": 0.149}, "LDA": {"the residual resistivity, in µΩ·cm": 80.6, "the same from each cell alone, µΩ·cm": [81.9, 82.8, 77.2], "the same from η of 0.2 to 0.6 eV, µΩ·cm": 82.2, "the same for the perfect crystal, which should give zero, µΩ·cm": 4.8, "states at the Fermi level, per eV and atom": 0.55, "the perfect crystal's states there": 0.49, "energy over the perfect crystal, eV per atom": 0.156}}, "the methods' range, as % of their mean": 1, "each element's rough share of the states at the Fermi level within the atoms' spheres, in r²SCAN, %": {"Si": 6, "Ni": 94}, "the relaxed cells, in PBEsol": {"density, g/cm³": 7.53, "the perfect crystal's density, g/cm³": 7.61, "swelling over the perfect crystal with as many sites, % by volume (unsure by 0.5 points or more)": 1.1, "the largest principal strain of any cell against the perfect crystal, at equal volumes, % (unsure by up to 2 points)": 4.2, "rms move of the atoms from their sites, Å": 0.32, "shortest and typical distance from an atom of the first element to the nearest of the second, Å": {"Si–Si": [2.42, 2.59], "Si–Ni": [2.22, 2.29], "Ni–Ni": [2.35, 2.44]}}, "the first cell": {"vectors, Å": [[-9.859, -3.581, -7.321], [-9.754, 3.609, 7.158], [-0.074, 10.837, -7.267]], "atoms, Å": [["Si", -10.6, 1.03, 0.59], ["Si", -4.38, 10.05, -7.87], ["Si", -11.72, 2.72, 3.92], ["Si", -10.23, 11.73, -1.94], ["Si", -1.96, 10.03, -7.78], ["Si", -10.28, 4.35, 0.47], ["Si", -4.04, 2.8, -0.67], ["Si", -13.03, 4.61, 2.96], ["Si", -10.36, 4.64, 5.2], ["Si", -12.8, 4.52, 0.35], ["Si", -3.96, 6.35, -7.87], ["Si", -13.19, 8.26, -4.51], ["Si", -11.67, 10.03, -3.21], ["Si", -15.69, 4.55, 0.52], ["Si", -5.56, 1.06, -1.98], ["Si", -5.77, 0.94, 0.89], ["Si", -8.97, 13.57, -0.68], ["Si", -6.84, 2.66, 4.23], ["Si", -8.92, 6.21, -0.88], ["Si", -8.21, 4.41, -4.44], ["Si", -6.45, 6.22, -2.99], ["Si", -8.99, -0.87, -8.05], ["Si", -8.14, 4.48, 2.8], ["Si", -16.33, 2.67, -3.05], ["Si", -5.87, 8.21, -6.45], ["Si", -8.85, 9.87, -0.78], ["Si", -8.45, 8.18, -4.5], ["Si", -6.56, 10.05, -2.97], ["Si", -15.69, 4.46, -6.64], ["Si", -8.95, 2.77, -7.97], ["Si", -18.1, 4.45, -4.59], ["Si", -16.31, 6.22, -3.12], ["Si", -15.68, 8.2, -6.56], ["Si", -8.88, 6.4, -7.94], ["Si", -18.17, 8.15, -4.55], ["Si", -6.62, 6.53, -10.17], ["Si", -15.1, 8.22, -1.92], ["Si", -10.66, -2.61, -6.45], ["Si", -14.05, 10.09, -7.89], ["Si", -11.43, -0.9, -3.11], ["Si", -12.75, 8.14, -9.13], ["Si", -14.2, -0.83, -3.25], ["Si", -10.65, 8.06, 0.61], ["Si", -4.32, 6.08, -0.74], ["Si", -3.32, 4.37, -4.39], ["Si", -1.64, 6.13, -3.07], ["Si", -11.71, 2.67, -7.85], ["Si", -10.57, 0.85, -6.47], ["Si", -13.96, 2.6, -0.99], ["Si", -13.12, 1.02, -4.6], ["Si", -11.43, 2.77, -3.02], ["Si", -10.66, 11.71, 0.8], ["Si", -14.04, 6.25, -8.0], ["Si", -3.44, 8.17, -4.44], ["Si", -11.57, 6.45, -10.44], ["Si", -10.02, 4.58, -9.25], ["Si", -11.5, 6.4, -7.47], ["Si", -13.89, 6.39, -0.89], ["Si", -13.16, 4.5, -4.57], ["Si", -11.33, 6.3, -2.96], ["Si", -15.52, 0.94, 0.68], ["Si", -9.18, 9.91, -7.94], ["Si", -8.27, 8.24, -11.64], ["Si", -6.78, -0.77, -3.14], ["Ni", -13.07, 11.86, -4.42], ["Ni", -14.23, 2.89, 1.36], ["Ni", -12.57, 11.86, -2.04], ["Ni", -11.81, 2.88, 1.68], ["Ni", -10.59, 11.8, -4.26], ["Ni", -4.4, -0.83, -3.0], ["Ni", -12.98, 0.97, 0.41], ["Ni", -1.86, 2.66, -3.01], ["Ni", -4.42, 2.53, -5.73], ["Ni", -3.06, 0.84, -1.83], ["Ni", -11.79, 6.2, 1.77], ["Ni", -10.45, 4.49, 2.91], ["Ni", -4.32, 2.71, -3.08], ["Ni", -1.58, 2.61, -0.57], ["Ni", -10.64, 8.26, -6.6], ["Ni", -10.07, 8.04, -1.65], ["Ni", -14.43, 9.98, -5.62], ["Ni", -12.59, 8.17, -2.14], ["Ni", -11.93, 10.0, -5.51], ["Ni", -10.73, 8.17, -4.14], ["Ni", -14.06, 9.99, -3.06], ["Ni", -13.18, 8.12, -6.88], ["Ni", -11.31, 10.03, -0.66], ["Ni", -9.08, 2.7, -0.71], ["Ni", -8.11, 0.94, -4.35], ["Ni", -6.77, 2.7, -3.14], ["Ni", -9.37, 2.71, -5.63], ["Ni", -7.89, 0.89, -1.94], ["Ni", -6.89, 2.72, -5.52], ["Ni", -5.6, 0.91, -4.31], ["Ni", -9.17, 2.72, -3.13], ["Ni", -8.22, 0.91, -6.87], ["Ni", -6.57, 2.58, -0.64], ["Ni", -8.12, 11.79, -4.27], ["Ni", -15.06, 8.23, -8.92], ["Ni", -9.29, 2.68, 1.71], ["Ni", -7.86, 11.7, -1.91], ["Ni", -6.86, 2.74, 1.85], ["Ni", -5.65, 11.81, -4.08], ["Ni", -9.28, 2.76, 4.28], ["Ni", -8.08, 0.89, 0.54], ["Ni", -16.5, 9.95, -7.86], ["Ni", -5.54, 4.43, -6.85], ["Ni", -5.42, 4.46, -1.89], ["Ni", -9.55, 6.31, -5.73], ["Ni", -7.82, 4.52, -2.03], ["Ni", -7.12, 6.35, -5.23], ["Ni", -5.64, 4.5, -4.36], ["Ni", -9.0, 6.31, -3.3], ["Ni", -8.0, 4.55, -6.78], ["Ni", -6.65, 6.3, -0.65], ["Ni", -5.52, 4.43, 0.52], ["Ni", -15.19, 0.79, -1.86], ["Ni", -9.4, 6.26, 1.47], ["Ni", -17.69, 0.93, -2.1], ["Ni", -6.96, 6.28, 1.9], ["Ni", -15.49, 0.92, -4.3], ["Ni", -9.07, 6.29, 4.04], ["Ni", -7.93, 4.49, 0.48], ["Ni", -16.38, 2.69, -0.71], ["Ni", -5.14, 8.02, -1.6], ["Ni", -9.47, 10.06, -5.57], ["Ni", -7.61, 8.14, -2.23], ["Ni", -7.02, 9.92, -5.29], ["Ni", -5.75, 8.15, -4.06], ["Ni", -9.24, 9.93, -3.07], ["Ni", -8.14, 8.22, -6.77], ["Ni", -6.53, 9.92, -0.53], ["Ni", -15.09, 4.52, -1.8], ["Ni", -9.51, 9.87, 1.49], ["Ni", -17.54, 4.46, -2.25], ["Ni", -16.96, 6.31, -5.32], ["Ni", -15.5, 4.47, -4.3], ["Ni", -9.1, 2.72, -10.44], ["Ni", -8.14, 8.05, 0.34], ["Ni", -6.69, 2.69, -8.0], ["Ni", -9.54, 6.33, -12.89], ["Ni", -7.64, 4.55, -9.43], ["Ni", -16.88, 9.99, -5.28], ["Ni", -15.57, 8.17, -4.17], ["Ni", -9.05, 6.36, -10.37], ["Ni", -17.97, 8.13, -6.82], ["Ni", -6.59, 6.38, -7.79], ["Ni", -13.03, 8.27, -11.37], ["Ni", -10.42, 7.94, -8.97], ["Ni", -4.39, 2.71, 1.74], ["Ni", -11.82, -0.83, -5.41], ["Ni", -10.54, 8.16, -11.48], ["Ni", -3.2, 0.93, 0.62], ["Ni", -11.73, 9.93, -8.03], ["Ni", -10.27, 1.05, -8.85], ["Ni", -4.66, 6.4, -5.69], ["Ni", -2.9, 4.56, -1.96], ["Ni", -2.22, 6.32, -5.28], ["Ni", -10.51, 8.03, 2.94], ["Ni", -4.08, 6.32, -3.23], ["Ni", -12.88, 8.11, 0.43], ["Ni", -10.31, 0.88, -1.71], ["Ni", -14.34, 2.76, -5.74], ["Ni", -12.75, 0.83, -2.26], ["Ni", -11.83, 2.76, -5.46], ["Ni", -10.62, 0.97, -4.17], ["Ni", -13.96, 2.74, -3.28], ["Ni", -12.86, 0.94, -6.83], ["Ni", -11.65, 2.74, -0.75], ["Ni", -4.58, 9.99, -5.49], ["Ni", -12.39, 4.5, -9.36], ["Ni", -2.1, 9.93, -5.39], ["Ni", -10.8, 4.52, -11.35], ["Ni", -4.13, 9.88, -2.96], ["Ni", -3.28, 8.25, -6.8], ["Ni", -10.51, 4.43, -7.06], ["Ni", -10.24, 4.54, -1.86], ["Ni", -14.54, 6.32, -5.77], ["Ni", -12.71, 4.56, -2.12], ["Ni", -12.08, 6.39, -5.24], ["Ni", -10.62, 4.55, -4.35], ["Ni", -13.94, 6.37, -3.29], ["Ni", -13.03, 4.52, -6.94], ["Ni", -11.52, 6.26, -0.64], ["Ni", -5.28, 8.15, -8.75], ["Ni", -9.36, -0.88, -5.61], ["Ni", -7.78, 8.25, -9.24], ["Ni", -6.93, -0.9, -5.43], ["Ni", -15.51, 11.84, -4.21], ["Ni", -9.16, -0.9, -3.03], ["Ni", -17.89, 0.94, 0.42], ["Ni", -6.66, 10.08, -7.87]]}, "notes_on_the_results": {"doubts": ["A cell changed its shape by 4%, which a film's surroundings might not allow."]}, "run_times": ["relaxations with the learned potential PET-MAD, and not DFT, 4 runs (192 atoms): 90 to 169 s each on 4 vCPUs (AMD EPYC).", "PBEsol test for moments, in VASP, 4 runs (192 atoms): 1,002 to 2,302 s each on 32 vCPUs (AMD EPYC, Intel Xeon).", "PBEsol relaxation, in VASP, 4 runs (192 atoms): 1,883 to 4,164 s each on 32 vCPUs (AMD EPYC, Intel Xeon).", "r²SCAN single point with optical matrix elements, in VASP, 6 runs (192 atoms): 2,034 to 4,637 s each on 32 vCPUs (AMD EPYC, Intel Xeon).", "PBEsol single point with optical matrix elements, in VASP, 6 runs (192 atoms): 1,201 to 3,244 s each on 32 vCPUs (AMD EPYC, Intel Xeon).", "LDA single point with optical matrix elements, in VASP, 6 runs (192 atoms): 1,294 to 3,315 s each on 32 vCPUs (AMD EPYC, Intel Xeon)."]}